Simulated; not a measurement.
{"material": "amorphous La₂O₃", "defect": "P in place of O", "method": "These results are calculated by density functional theory, in the hybrid HSE06 unless a key names another functional. The film is modelled by 6 periodic cells, with no surface, which were chosen from 9 for a low energy and a wide gap. First the learned potential PET-MAD-S 1.6 quenched them from the melt at about 400 K/ps, with springs to keep hot anions from pairing. r²SCAN then aged each by keeping whichever of over 100 local disturbances lowered it, and r²SCAN+rVV10 relaxed it to zero stress. Plain r²SCAN then relaxed its atoms once more. Each site is a random O atom of a cell. The film only relaxes about the defect, and isn't melted or annealed with it, so an impurity that was there during growth may be bonded otherwise. Our plane-wave PAW DFT code relaxed each charge at fixed volume and spin, first in r²SCAN (500 eV) from distorted starts and from the neighbouring charges' structures, and then in HSE06 (450 eV) from the best of those, at Γ. Spin–orbit coupling and zero-point motion are left out. Charged cells have Kumagai and Oba's correction, and vertical levels that of Gake et al., both in our own code, with the film's dielectric constants from perturbation theory in r²SCAN, at Γ in one to three of its cells.", "known_error": "In our tests, mostly on vacancies, H and main-group guests in oxides and nitrides, a site's thermodynamic level in HSE06 moved by 0.05 eV in VASP at the same structures (root mean square), by 0.2 in a cell four times as large, and by 0.2 with 60% more starts, which moved a mean of six sites by 0.1. Most hardly moved, and a few by 1 eV or more. Those starts moved HSE06's vertical levels by 0.4 eV, and formation energies in both HSE06 and r²SCAN by 0.2, apart from two sites in Si₃N₄. Where we compared them, HSE06's gaps of such cells lay from about 1.5 eV under measured ones (SiO₂ and AlN) to about 1 over (Nb₂O₅), so whether a level near an edge is in a real film's gap isn't settled.", "check_against_measurements": "In HSE06, eleven vertical levels in amorphous oxides were 0.9 eV from measured absorption, photoemission and detrapping energies (root mean square), which misses our bar of 0.6, though an absorption also has the attraction that these leave out. The error in a change was 1.2 eV, against 2.1 for predicting none. HSE06's thermodynamic levels in two silicate glasses failed against redox potentials in melts: under 80% of pairs were in order, and changes were worse than predicting none. A melt compensates each charge and these cells don't, and the errors follow the defect's charge, by about 1 eV for each unit.", "definitions": "A level is the Fermi level at which two relaxed charges are equal in energy, whatever barrier lies between them. A vertical level keeps the atoms of its first charge, and has no attraction between electron and hole. Each method's edges are its own highest filled and lowest empty levels of the same cell with nothing added. They can be tail states, and they and the film's own traps can lie on the miscoordinated atoms that a fast quench leaves. U is the level at which a charge gains an electron less that at which it loses one. It is given only at sites where every carrier is on or beside the defect, so its mean needn't be the difference of the mean levels. A carrier counts as spread if under about half of it lies in a sphere of 15 atoms' volume. So small a cell can't hold a shallow, hydrogen-like state. A state with no unpaired electron is spin-restricted. Each method has its own state of each charge, which is the lowest that it found, except that one with a spread carrier has to be 0.7 eV lower to count, and one with a carrier trapped elsewhere 0.5 eV. Charges that weren't tried can be lower, as the film itself can trap further carriers. A bond is any contact within 0.45 Å of the covalent radii's sum that no third atom bridges at over 80°. Formation energies have the Fermi level at the method's own valence edge, and exchange atoms with black P and O₂ molecules. They leave out what the glass itself gained, where undoing the defect shows a gain. An atom's spin or share is that in its Voronoi cell.", "charges_tried": ["+1", "0", "−1"], "site": "3 of 6", "caution": "Some of these results are doubtful; see the notes after them.", "place_angstrom": [1.99, 4.29, 11.29], "bonds_of_the_O_that_was_there_in_r2scan": "La at 2.26, La at 2.31, La at 2.33 Å", "the_host_cells_atoms_by_number_of_bonds_in_r2scan": {"La": {"5": 4, "6": 26, "7": 11, "8": 1}, "O": {"3": 3, "4": 49, "5": 10, "6": 1}}, "structure_before_relaxing_made_from_the_r2scan_host": {"lattice_angstrom": [[12.016, 0.162, -0.108], [0.164, 12.496, -0.089], [-0.107, -0.09, 12.37]], "positions_angstrom": {"La1": [8.09, 1.04, 2.44], "La2": [10.42, 8.41, 5.29], "La3": [-0.1, 2.39, 2.33], "La4": [3.98, 11.62, 10.92], "La5": [6.99, 3.82, 8.95], "La6": [6.84, 1.63, 11.67], "La7": [10.46, 0.33, 5.22], "La8": [6.87, 6.96, 11.58], "La9": [8.24, 8.17, 2.29], "La10": [6.95, 2.65, 5.37], "La11": [9.88, 7.03, 9.17], "La12": [1.73, 8.96, 7.64], "La13": [0.61, 5.46, 6.5], "La14": [4.09, 5.59, 7.23], "La15": [5.44, 10.59, 2.0], "La16": [4.31, 4.54, 11.42], "La17": [10.5, 10.83, 1.85], "La18": [5.06, 8.24, 4.88], "La19": [2.74, 5.06, 3.24], "La20": [1.53, 2.1, 5.25], "La21": [10.28, 0.56, 11.14], "La22": [1.36, 2.12, 11.33], "La23": [0.82, 9.83, 11.17], "La24": [10.09, 4.97, 3.71], "La25": [1.81, 8.53, 3.94], "La26": [10.39, 3.1, 8.25], "La27": [7.29, 0.26, 8.06], "La28": [10.23, 10.38, 8.37], "La29": [7.69, 10.49, 11.68], "La30": [0.91, -0.04, 8.38], "La31": [6.61, 9.13, 8.41], "La32": [4.17, 1.62, 1.96], "La33": [3.94, 2.12, 8.11], "La34": [3.46, 7.8, 0.71], "La35": [1.84, 11.6, 1.88], "La36": [6.62, 4.45, 1.97], "La37": [7.77, 6.21, 6.21], "La38": [7.89, 10.69, 4.97], "La39": [4.38, 11.75, 5.57], "La40": [9.56, 4.2, 12.11], "La41": [11.58, 7.22, 1.03], "La42": [1.01, 6.06, 10.17], "O43": [9.82, 9.05, 0.65], "O44": [1.26, 7.61, 11.94], "O45": [11.86, 8.51, 9.18], "O46": [8.92, 2.59, 10.29], "O47": [5.72, 7.41, 7.06], "O48": [6.34, 10.86, 6.94], "O49": [0.58, 9.56, 2.28], "O50": [10.22, 6.06, 5.81], "O51": [6.15, 2.35, 3.12], "O52": [3.91, 8.79, 2.81], "O53": [0.32, 0.38, 3.64], "O54": [2.62, 3.73, 6.58], "O55": [11.26, 2.4, 12.38], "O56": [11.62, 11.53, 9.78], "O57": [3.37, 6.47, 4.98], "O58": [8.02, 0.51, 4.67], "O59": [4.53, 4.22, 9.1], "O60": [2.13, 6.62, 8.14], "O61": [2.72, 0.95, 9.76], "O62": [5.93, 1.59, 9.54], "O63": [8.09, 8.43, 10.17], "O64": [5.25, 2.86, 0.33], "O65": [6.81, 4.64, 11.18], "O66": [5.87, 10.48, 10.16], "O67": [5.72, 10.38, 4.26], "O68": [11.59, 5.16, 8.44], "O69": [8.32, 2.35, 7.31], "O70": [7.88, 10.73, 2.4], "O71": [11.08, 4.86, 1.6], "O72": [0.34, 4.13, 4.52], "O73": [11.8, 1.82, 9.55], "O74": [8.12, 6.11, 1.14], "O75": [1.67, 6.81, 2.33], "O76": [3.26, 9.58, 5.79], "O77": [7.74, 4.77, 4.2], "O78": [6.17, 4.46, 6.73], "O79": [0.59, 7.74, 5.82], "O80": [8.89, 12.37, 12.69], "O81": [10.71, 6.13, 11.22], "O82": [5.46, 1.21, 6.56], "O83": [3.86, 12.18, 3.16], "O84": [8.54, 5.4, 8.36], "O85": [2.57, 0.61, 6.73], "O86": [9.27, 11.73, 6.82], "O87": [14.35, 10.63, 9.37], "O88": [2.57, 0.74, 0.43], "O89": [5.75, -0.14, 0.42], "O90": [3.02, 10.16, 12.54], "O91": [4.43, 5.47, 1.65], "O92": [7.6, 8.12, 4.58], "O93": [12.02, 11.83, 0.25], "O94": [8.65, 11.66, 9.81], "O95": [4.6, 6.82, 11.29], "O96": [10.21, 10.54, 4.2], "O97": [9.96, 2.22, 3.42], "O98": [6.44, 8.77, 0.72], "O99": [10.35, 7.37, 3.17], "O100": [0.09, 10.6, 7.09], "O101": [2.34, 2.74, 2.95], "O102": [8.15, 2.97, 0.99], "O103": [11.69, 1.76, 6.62], "O104": [8.92, 8.48, 7.31], "P105": [1.99, 4.29, 11.29]}}, "gap_in_hse06_ev": 4.67, "gap_in_r2scan_ev": 3.67, "levels": [{"charges": "+1/0", "above_valence_edge_in_hse06_ev": 2.88, "below_conduction_edge_in_hse06_ev": 1.79, "above_valence_edge_in_r2scan_ev": 2.07}, {"charges": "0/−1", "above_valence_edge_in_hse06_ev": 2.26, "below_conduction_edge_in_hse06_ev": 2.4, "above_valence_edge_in_r2scan_ev": 1.58}, {"charges": "+1/−1", "above_valence_edge_in_hse06_ev": 2.57, "below_conduction_edge_in_hse06_ev": 2.09, "above_valence_edge_in_r2scan_ev": 1.83}], "vertical_levels": [{"from_charge": "+1", "to_charge": "0", "above_valence_edge_in_hse06_ev": 4.65, "below_conduction_edge_in_hse06_ev": 0.01}, {"from_charge": "0", "to_charge": "+1", "above_valence_edge_in_hse06_ev": 0.76, "below_conduction_edge_in_hse06_ev": 3.91}, {"from_charge": "0", "to_charge": "−1", "above_valence_edge_in_hse06_ev": 3.08, "below_conduction_edge_in_hse06_ev": 1.59}, {"from_charge": "−1", "to_charge": "0", "above_valence_edge_in_hse06_ev": 1.45, "below_conduction_edge_in_hse06_ev": 3.21}], "u_by_charge_in_hse06_ev": {"0": -0.61}, "states_in_hse06": [{"charge": "+1", "unpaired_electrons": 0, "carriers": "on or beside the defect", "lowest_of_the_charges_tried_at_fermi_levels": "below 2.57 eV", "correction_included_in_hse06_ev": 0.1, "bonds_of_the_added_P": "O at 1.72, La at 2.96, La at 3.03, La at 3.13, La at 3.13 Å", "new_bonds_between_anions": ["O71–P105 at 1.72 Å"], "shortest_new_or_shortened_unbridged_contacts_between_the_films_cations": ["La16–La22 at 3.75 Å", "La16–La42 at 3.94 Å"], "unpaired_electrons_tried_in_either_method": [0, 2], "starts": {"HSE06": 2, "r²SCAN": 17}, "largest_force_ev_per_angstrom": 0.015, "relaxed_positions_of_atoms_that_moved_over_0.15_angstrom": {"La1": [8.49, 1.38, 2.35], "La3": [0.31, 2.4, 2.23], "La4": [4.13, 11.45, 10.7], "La6": [6.63, 1.56, 11.71], "La7": [10.72, -0.04, 5.4], "La16": [4.18, 4.52, 11.55], "La20": [1.49, 2.26, 5.43], "La22": [1.43, 1.98, 11.36], "La24": [10.23, 5.06, 3.68], "La31": [6.72, 9.05, 8.26], "La32": [4.14, 1.72, 2.16], "La36": [6.75, 4.49, 2.11], "La38": [7.88, 10.88, 4.8], "La40": [9.75, 4.07, 12.24], "La41": [11.65, 7.45, 0.98], "La42": [0.93, 6.26, 10.15], "O44": [1.22, 7.82, 11.89], "O46": [9.06, 2.77, 10.35], "O51": [6.34, 2.28, 3.08], "O53": [0.02, 0.34, 3.47], "O54": [2.54, 3.78, 6.75], "O58": [8.52, 0.7, 4.56], "O59": [4.33, 4.17, 9.21], "O63": [7.97, 8.29, 10.2], "O64": [4.83, 2.57, 0.13], "O65": [6.46, 4.61, 11.23], "O66": [5.96, 10.44, 9.94], "O69": [8.27, 2.28, 7.46], "O71": [12.07, 4.96, 1.19], "O75": [1.7, 7.0, 2.39], "O77": [7.88, 4.66, 4.3], "O78": [6.12, 4.34, 6.8], "O86": [9.2, 11.57, 6.78], "O88": [2.1, 1.1, 0.99], "O89": [5.77, -0.41, 0.14], "O91": [4.65, 5.39, 1.81], "O95": [4.48, 6.8, 11.41], "O97": [10.08, 3.06, 2.5], "O100": [0.05, 10.73, 6.99], "O101": [2.59, 2.82, 3.41], "O102": [7.94, 3.01, 0.76], "P105": [1.41, 4.59, 12.76]}}, {"charge": "0", "unpaired_electrons": 1, "carriers": "on or beside the defect", "bonds_of_the_added_P": "La at 2.88, La at 2.90, La at 3.06, La at 3.23, La at 3.38, La at 3.42, La at 3.52 Å", "atoms_with_most_spin": [{"atom": "P105", "spin": 0.74}], "other_minima": [{"uncorrected_energy_over_this_in_hse06_ev": 0.7, "unpaired_electrons": 1}], "unpaired_electrons_tried_in_either_method": [1], "starts": {"HSE06": 4, "r²SCAN": 21}, "largest_force_ev_per_angstrom": 0.044, "relaxed_positions_of_atoms_that_moved_over_0.15_angstrom": {"La1": [8.28, 1.19, 2.42], "La3": [0.16, 2.46, 2.26], "La4": [4.08, 11.44, 10.76], "La31": [6.72, 9.1, 8.28], "La32": [4.12, 1.71, 2.08], "La42": [0.95, 6.26, 10.16], "O44": [1.17, 7.77, 11.96], "O49": [0.53, 9.67, 2.44], "O53": [0.44, 0.47, 3.7], "O54": [2.59, 3.75, 6.75], "O58": [8.15, 0.58, 4.64], "O66": [5.88, 10.32, 10.04], "O75": [1.63, 6.95, 2.43], "O88": [2.08, 1.13, 0.94], "O89": [5.71, -0.29, 0.18], "O91": [4.55, 5.55, 1.8], "O97": [10.11, 2.29, 3.32], "O101": [2.62, 2.83, 3.36], "P105": [1.69, 4.56, 12.58]}}, {"charge": "−1", "unpaired_electrons": 0, "lowest_of_the_charges_tried_at_fermi_levels": "above 2.57 eV", "correction_included_in_hse06_ev": 0.0, "bonds_of_the_added_P": "La at 2.85, La at 2.85, La at 3.00, La at 3.22, La at 3.37, La at 3.42, La at 3.52 Å", "unpaired_electrons_tried_in_either_method": [0], "starts": {"HSE06": 3, "r²SCAN": 10}, "largest_force_ev_per_angstrom": 0.023, "relaxed_positions_of_atoms_that_moved_over_0.15_angstrom": {"La1": [8.27, 1.17, 2.43], "La2": [10.3, 8.3, 5.23], "La3": [0.18, 2.46, 2.23], "La4": [4.05, 11.5, 10.76], "La16": [4.41, 4.51, 11.31], "La18": [5.04, 7.97, 4.55], "La24": [10.17, 4.81, 3.77], "La25": [1.73, 8.61, 4.06], "La31": [6.66, 9.06, 8.21], "La34": [3.26, 7.83, 0.77], "La36": [6.62, 4.51, 2.16], "La41": [11.6, 7.06, 1.06], "La42": [0.9, 6.2, 10.21], "O44": [1.12, 7.79, 11.96], "O47": [5.72, 7.35, 6.88], "O49": [0.53, 9.74, 2.47], "O52": [3.74, 8.97, 2.74], "O53": [0.5, 0.46, 3.7], "O54": [2.61, 3.71, 6.75], "O57": [3.07, 6.52, 5.16], "O64": [5.28, 3.06, 0.48], "O66": [5.88, 10.4, 10.0], "O67": [5.72, 10.2, 4.22], "O75": [1.62, 6.97, 2.45], "O77": [7.84, 4.59, 4.26], "O79": [0.47, 7.8, 5.93], "O80": [8.7, 12.46, 12.55], "O88": [2.06, 1.13, 0.92], "O89": [5.56, -0.12, 0.26], "O90": [2.93, 10.27, 12.44], "O91": [4.91, 6.03, 2.86], "O95": [4.63, 6.73, 11.62], "O97": [10.16, 2.21, 3.33], "O98": [6.55, 8.92, 0.65], "O101": [2.68, 2.83, 3.37], "P105": [1.86, 4.62, 12.58]}}], "notes_on_the_results": {"caution": ["This cell began to crystallise in the search, at one charge or more, by the strength of its Bragg reflections. So its levels and bonds needn't be an amorphous film's, and its searched states are given no formation energy."]}}